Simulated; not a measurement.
{"formula": "UO2", "space_group": "Fm-3m", "property": "relaxed structure and ground state", "method": {"name": "AM05", "program": "VASP 6.6.1", "in_general": "The crystal is relaxed with density functional theory in VASP, a plane-wave PAW code, using AM05, a GGA functional, with spin. DFT starts from a learned potential's guess (PET-MAD or PET-OMat) where that lies near the starting structure, and from the starting structure too where the guess goes far. A few collinear magnetic orders are tried wherever a moment survives, and the relaxation keeps the starting symmetry unless such an order lowers it. All this is at 0 K, for perfectly ordered crystals, without zero-point energy, spin–orbit coupling, a Hubbard U or long-range dispersion forces. VASP gives the energies, forces and stresses, and our own optimiser moves the atoms and the cell, with the stress corrected for the finite cutoff.", "caveats": ["The moments on uranium are the spins alone, without the orbital moment, which opposes the spin and is usually as large or larger. The real moments on uranium, and their order, may be quite different, or they may vanish.", "The ground state's runs didn't search the filling of the open d or f shell, so a state of lower energy, perhaps with a gap, may have been missed."]}, "notes": ["The moments on uranium are the spins alone, without the orbital moment, which opposes the spin and is usually as large or larger. The real moments on uranium, and their order, may be quite different, or they may vanish.", "Uranium has no stable isotope, so this crystal is radioactive."], "caution": "Some of these results are doubtful; see the notes after them.", "structure": {"cell": {"a": 5.351}, "sites": [["U", "4a", 0, 0, 0], ["O", "8c", 0.25, 0.25, 0.25]], "relaxed_in": "AM05", "starting_structure": "a measured one from the Crystallography Open Database", "before_relaxation": {"space_group": "Fm-3m", "cell": {"a": 5.468}, "sites": [["U", "4a", 0, 0, 0], ["O", "8c", 0.25, 0.25, 0.25]]}}, "values": {"volume_Å3_per_atom": 12.77, "density_g_per_cm3": 11.71, "band_gap_eV": 0.0, "magnetic_order": "ferromagnetic", "net_spin_moment_μB_per_formula_unit": 2.0, "largest_atomic_spin_moment_μB": 1.65}, "measured": ["Measured at an unlisted temperature: a = 5.468 Å (Wyckoff, Crystal Structures, volume 1, 1963; COD 9009049). The relaxed volume is 6.3% smaller."], "notes_on_the_results": {"notes": ["Relaxed UO₂: space group Fm-3m, 3 atoms in the primitive cell, 12.77 Å³ per atom, 11.71 g/cm³", "Neighbours: U has 8 O at 2.32 Å [UO₈ cube]. O has 4 U at 2.32 Å. The shortest U–U distance is 3.78 Å.", "Elemental O couldn't be calculated in AM05, so there is no formation energy.", "Magnetism: ferromagnetic, with a net moment of 2.00 μB per formula unit (μ₀M = 0.608 T). The moments within atomic spheres, whose radii are about 0.4 of each atom's shortest bond and so grow with it, are U 1.65, O −0.04 μB.", "This is the lowest state found from 15 collinear starts. On the structure relaxed from parallel spins, rougher runs with fewer k-points give the states these energies in meV per U, by the share of U–U pairs that are opposed: parallel, 0; 1/4 at 3.78 Å and half at 5.35 Å, +47; 1/3 at 3.78 Å and 1/3 at 5.35 Å, +69; half at 3.78 Å and all at 5.35 Å (1.2 μB on U), +94. With each relaxed and with the full k-points, the best other state of short period lies 88 meV per U higher. An order that turns over less often, as with two layers up and two down, or unevenly, as with one spin in four, lies closer to parallel spins, at +46 meV per U with the full k-points, but isn't counted as the best other state. At least one more order whose period is longer than the shortest in its direction lies closer too, and isn't counted either. The list leaves out further states, from +135 up.", "The fillings of the 5f orbitals in these states weren't compared, so some of the difference between them may not be a coupling of the spins. A test from parallel spins can end in the filling that they have here, and so can't rule that out.", "Band gap (AM05): none, so it is a metal. The density of states at the Fermi level, averaged over about 0.1 eV, is 1.62 per eV per atom. Its spin polarisation is 100%, in favour of the majority spin. It is a half-metal: the minority spin has a gap of 3.98 eV, with the Fermi level 3.72 eV above the gap's lower edge. But AM05 puts the filled 5f levels of uranium too high and the empty ones too low, which can close a gap, and makes what is said of the two spins unreliable. Such salts are usually insulators, so the real crystal may well have a gap."], "on_the_method": {"caveats": ["Band gap (AM05): none, so it is a metal. The density of states at the Fermi level, averaged over about 0.1 eV, is 1.62 per eV per atom. Its spin polarisation is 100%, in favour of the majority spin. It is a half-metal: the minority spin has a gap of 3.98 eV, with the Fermi level 3.72 eV above the gap's lower edge. But AM05 puts the filled 5f levels of uranium too high and the empty ones too low, which can close a gap, and makes what is said of the two spins unreliable. Such salts are usually insulators, so the real crystal may well have a gap."]}}, "run_times": {"this_calculation": ["VASP, AM05 single point, 21 runs: from 11 s (3 atoms, 5×5×5 k-mesh, spin-polarised, light settings) to 4.1 min (12 atoms, 432 k-points, spin-polarised) on 16 vCPUs, summing to 14 min.", "The learned potential PET-OMat, finite-difference Hessian to precondition DFT's relaxation, 4 runs: from 9 s (6 atoms) to 11 s (3 atoms) on 4 vCPUs (AMD EPYC), summing to 40 s.", "VASP, AM05 relaxation, 4 runs (spin-polarised): from 30 s (3 atoms, 8×8×8 k-mesh, 3 steps) to 4.4 min (12 atoms, 128 k-points, 4 steps) on 16 vCPUs, summing to 7.2 min.", "VASP, AM05 single point with band energies (3 atoms, 14×14×14 k-mesh, bands at 119 k-points, spin-polarised): 52 s on 16 vCPUs (AMD EPYC).", "Together these used 6.0 vCPU-hours."]}}